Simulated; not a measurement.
{"formula": "NbRuPd", "space_group": "Cmcm", "property": "optical response and colour of a metal", "method": {"name": "r²SCAN", "program": "dft", "known_error": "In our tests on 21 metals, its reflectance near 633 nm missed the measured one by 4 percentage points in the median, but by 19 to 28 in copper, TiN and AuAl₂, and in an earlier test by 38 in VN."}, "notes": ["The spectrum is that of independent particles, without local fields or spin–orbit coupling. The free electrons' damping isn't calculated, but taken as 0.1 eV. The transitions between bands are smeared by 0.1 eV, and their lifetimes, which would smooth peaks and dips, are left out.", "A reflectance is a flat surface's at normal incidence, and the colour is that of its mirror reflection in daylight. They and ε are means over polarisations. The film is free-standing and has that mean ε, and the sunlight is AM1.5G. The sphere is far smaller than the wavelength, and a value for a range is a mean over photon energy.", "The lowest plasmon is taken as the first energy at which ε₁ rises through zero with an ε₂ under 2, or under 5 if that zero is sharp. The strongest peak of energy loss can lie far higher. Over 8 eV ε₁ often grazes zero, so the plasmon can be many eV wide, and another zero could have counted. Its energy hasn't been tested against measurement."], "values": {"unscreened_plasma_energy_of_free_electrons_eV": 4.42, "least_unscreened_plasma_energy_over_polarisations_eV": 2.64, "polarisation_of_plasmon_and_onset": "along a", "lowest_plasmon_eV": 11.02, "interband_onset_eV": null, "reflectance_percent": {"450 nm": 62, "550 nm": 62, "633 nm": 60, "650 nm": 60}, "permittivity_at_633_nm": {"ε1": 13, "ε2": 39}, "interband_ε2": {"0.5 eV": 59, "0.75 eV": 34, "1 eV": 25, "1.25 eV": 29, "1.5 eV": 37, "2 eV": 39, "3 eV": 30, "5 eV": 11}, "colour_CIELAB": {"L*": 83, "a*": -1, "b*": 0, "C*": 1}, "sunlight_absorbed_by_an_opaque_piece_percent": 39, "daylight_through_a_10_nm_film_percent": 10, "width_of_hyperbolic_range_eV": 0.0, "absorption_of_a_small_sphere_in_water_um2_per_um3": {"400 to 700 nm": 7.2, "700 to 1350 nm": 3.0}, "mean_interband_ε2_from_800_to_2500_nm": 34}, "structure": {"cell": {"a": 3.124, "b": 13.705, "c": 4.311}, "sites": [["Nb", "4c", 0, 0.0948, 0.25], ["Ru", "4c", 0, 0.4324, 0.25], ["Pd", "4c", 0, 0.7616, 0.25]], "relaxed_in": "r²SCAN", "starting_structure": "a calculated one from the Alexandria database"}, "ground_state": {"method": "r²SCAN", "program": "dft", "energy_above_hull_meV_per_atom": 63, "magnetic_order": "none"}, "notes_on_the_results": {"notes": ["The free electrons' plasma energy is 4.42 eV (5.2 along a, 2.6 along b and 4.9 along c). The plasmon is given for light polarised along a, where the crystal conducts best. That polarisation's ε₁ first rises through zero at 0.87 eV, but with an ε₂ of 32 that is too damped to count as a plasmon. The lowest zero that is sharp, or has little loss, is the plasmon at 11.02 eV.", "Up to 8 eV, the mean ε₂ of the transitions between bands has a local peak of 39 at 2.2 eV. For light polarised along a, the ε₂ of the transitions between bands is already over 1 at 0.3 eV, the lowest energy that is looked at, so no onset is given. A clear window, in which it stays under 1 just above the plasmon, is looked for only where the plasmon lies under 5 eV.", "At 633 nm, depending on the polarisation, it reflects 59% along a, 58% along b and 63% along c, a contrast of 6 points by the unrounded values.", "The absorption of a small sphere of it in water has no strong, clear peak between 0.5 and 5 eV, but rises to 41 μm² per μm³ by 5 eV. The sphere's plasmon needs ε₁ near −3.5 and a small ε₂.", "From 2.31 eV to 3.00 eV, ε₁ is negative for one polarisation and positive for another, and that is the widest of several such stretches. But to count as hyperbolic it has to be larger in size than ε₂ in both, and no such range is 0.05 eV wide. Within that stretch it comes nearest at 2.58 eV, where ε is −4.1 + 34i along a, 2.2 + 29i along b and 5.3 + 41i along c."]}, "run_times": {"this_property": ["r²SCAN single point with independent-particle optics (6 atoms, 750 k-points, 107 bands, k·p interpolation between the k-points): 2.0 min on 4 vCPUs (AMD EPYC)."]}}